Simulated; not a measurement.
{"formula": "Ca10Al6Si13N30", "space_group": "P1", "property": "spin–orbit splittings at the band edges", "method": {"name": "r²SCAN with spin–orbit coupling", "program": "dft", "known_error": "In our tests on 11 semiconductors with no atom heavier than tellurium, r²SCAN's split-off energies were typically 5% under the measured ones (in Carrier and Wei, arXiv:cond-mat/0403409), while its gaps are usually too narrow, and its spin splittings have had only one test against measurement (Sakano et al., arXiv:1205.3005)."}, "notes": ["The bands, and so the gap, were made self-consistent with spin–orbit coupling, with no atom moved.", "Coordinates of k are in the reciprocal axes of the conventional cell.", "The remaining notes are on the crystal's structure and ground state.", "The gap in r²SCAN is typically 20 to 30% too narrow, by our tests."], "values": {"r²SCAN_gap_without_the_coupling_eV": 2.18, "r²SCAN_gap_with_the_coupling_eV": 2.18, "valence_top_at": "near k = (0.21, 0.12, −0.33)", "conduction_bottom_at": "Γ", "valence_spin_splitting_meV": 1, "conduction_spin_splitting_meV": 0, "conduction_spin_splitting_coefficient_α_eV_Å": "under 0.05"}, "structure": {"cell": {"a": 5.025, "b": 5.619, "c": 24.46, "alpha": 84.85, "beta": 89.87, "gamma": 90.02}, "sites": [["Ca", "1a", 0, 0, 0], ["Ca", "1a", 0.0052, 0.1808, 0.6017], ["Ca", "1a", 0.0013, 0.7305, 0.3729], ["Ca", "1a", 0.4627, 0.0035, 0.2176], ["Ca", "1a", 0.504, 0.2263, 0.8038], ["Ca", "1a", 0.5022, 0.6344, 0.0114], ["Ca", "1a", 0.5102, 0.8162, 0.6018], ["Ca", "1a", 0.4942, 0.3952, 0.3962], ["Ca", "1a", 0.9844, 0.4304, 0.2159], ["Ca", "1a", 1.0006, 0.6101, 0.8048], ["Al", "1a", 0.0319, 0.0472, 0.8743], ["Al", "1a", 0.5303, 0.7881, 0.7336], ["Al", "1a", 0.5253, 0.1208, 0.076], ["Al", "1a", 0.5331, 0.3172, 0.6716], ["Al", "1a", 0.5332, 0.7241, 0.8772], ["Al", "1a", 0.528, 0.8916, 0.4711], ["Si", "1a", 0.0191, 0.9275, 0.1348], ["Si", "1a", 0.0296, 0.5126, 0.9386], ["Si", "1a", 0.0273, 0.4359, 0.077], ["Si", "1a", 0.04, 0.1071, 0.7321], ["Si", "1a", 0.0415, 0.6285, 0.6716], ["Si", "1a", 0.0331, 0.6798, 0.5321], ["Si", "1a", 0.0338, 0.2016, 0.4719], ["Si", "1a", 0.4908, 0.9509, 0.3344], ["Si", "1a", 0.497, 0.4998, 0.2795], ["Si", "1a", 0.5169, 0.5961, 0.1392], ["Si", "1a", 0.5252, 0.2023, 0.9362], ["Si", "1a", 0.528, 0.3683, 0.5325], ["Si", "1a", 0.9773, 0.2507, 0.3345], ["N", "1a", -0.007, 0.303, 0.4057], ["N", "1a", 0.3151, 0.2385, 0.3122], ["N", "1a", 0.3433, 0.7444, 0.2981], ["N", "1a", 0.3644, 0.8722, 0.12], ["N", "1a", 0.3765, 0.6049, 0.6832], ["N", "1a", 0.3754, 0.0878, 0.7185], ["N", "1a", 0.3708, 0.4848, 0.9257], ["N", "1a", 0.3667, 0.4082, 0.0943], ["N", "1a", 0.3753, 0.6486, 0.5207], ["N", "1a", 0.3731, 0.1828, 0.4897], ["N", "1a", 0.3938, 0.0238, 0.8896], ["N", "1a", 0.4548, 0.8381, 0.4021], ["N", "1a", 0.4871, 0.0718, 0.002], ["N", "1a", 0.4887, 0.4892, 0.2071], ["N", "1a", 0.5034, 0.6554, 0.8049], ["N", "1a", 0.5083, 0.2462, 0.599], ["N", "1a", 0.8064, 0.014, 0.3204], ["N", "1a", 0.8089, 0.489, 0.3058], ["N", "1a", 0.8673, 0.2545, 0.9208], ["N", "1a", 0.8608, 0.636, 0.1182], ["N", "1a", 0.8759, 0.4093, 0.5156], ["N", "1a", 0.8965, 0.836, 0.7127], ["N", "1a", 0.8995, 0.3442, 0.6884], ["N", "1a", 0.8962, 0.7449, 0.8968], ["N", "1a", 0.8984, 0.1472, 0.0831], ["N", "1a", 0.8908, 0.922, 0.4938], ["N", "1a", 0.9626, 0.0135, 0.1959], ["N", "1a", 0.9865, 0.1507, 0.8001], ["N", "1a", 0.9894, 0.724, 0.6018], ["N", "1a", 0.9958, 0.5585, 0.0083]], "relaxed_in": "r²SCAN", "starting_structure": "a calculated one from the Materials Project"}, "ground_state": {"method": "r²SCAN", "program": "dft", "energy_above_hull_meV_per_atom": 63, "magnetic_order": "none"}, "notes_on_the_results": {"notes": ["Without the coupling, neither edge is a threefold level that lies clear of the other bands, so no split-off energy is given.", "Spins at the valence edge: the band's two branches lie 1.5 meV apart. The edge is a valley away from the k-points at which time reversal makes them meet, so it has no linear coefficient.", "Spins at the conduction edge: the band's two branches lie within 1 meV of each other. Near Γ they have no splitting that is linear in k, or one with a coefficient under 0.05 eV Å."]}, "run_times": {"this_property": ["r²SCAN+SOC single point with band energies (59 atoms, 18 k-points, with a search for the band edges over many further k-points): 4.5 min on 16 vCPUs (AMD EPYC)."]}}